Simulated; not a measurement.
{"formula": "NbVS4", "space_group": "Pm", "property": "Bader charges", "method": {"name": "r²SCAN+rVV10, with Bader's analysis of the density", "program": "our DFT code", "known_error": "In our tests on over 100 crystals, our DFT code's and VASP's mean charges of an element differed by 0.01 e in the median, and by about 0.3 e at most, in perchlorates, where our DFT code's match a calculation with all the electrons."}, "notes": ["A Bader charge is not an oxidation state: in a salt it's usually smaller, and in an alloy it also counts how the atoms share the space.", "Our own script averages the atoms' charges, and gives any maximum of the density on a bond between two like atoms of a non-metal or metalloid to those atoms.", "The remaining notes are on the crystal's structure and ground state.", "Without a U, the gap in r²SCAN+rVV10 of a compound with moments on an open d shell can be several times too narrow.", "r²SCAN+rVV10 can choose the wrong magnetic order, or give one to a crystal that really has none."], "values": {"mean_charges_e": {"Nb": 1.81, "V": 1.48, "S": -0.82}, "mean_basin_volumes_Å3": {"Nb": 12.1, "V": 9.3, "S": 22.8}}, "structure": {"cell": {"a": 5.652, "b": 3.274, "c": 6.374, "beta": 107.37}, "sites": [["Nb", "1a", 0, 0, 0], ["V", "1b", 0.4978, 0.5, 0.0003], ["S", "1a", 0.2561, 0, 0.753], ["S", "1a", 0.4228, 0, 0.2478], ["S", "1b", 0.7371, 0.5, 0.748], ["S", "1b", 0.9079, 0.5, 0.2538]], "relaxed_in": "r²SCAN+rVV10", "starting_structure": "a calculated one from the Open Quantum Materials Database"}, "ground_state": {"method": "r²SCAN+rVV10", "program": "our DFT code", "energy_above_hull_meV_per_atom": 39, "magnetic_order": "antiferromagnetic"}, "notes_on_the_results": {"notes": ["The remaining notes are on the crystal's structure and ground state.", "The crystal's relaxation began in space group Amm2 with 6 atoms in the primitive cell, and didn't keep that symmetry."]}, "run_times": {"this_property": ["Our DFT code, r²SCAN+rVV10 single point with Bader charges (12 atoms, 384 k-points, spin-polarised): 44 s on 16 vCPUs (AMD EPYC)."]}}